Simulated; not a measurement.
{"formula": "LaCuIn4", "space_group": "Cmcm", "property": "orbital make-up of the electronic states", "method": {"name": "r²SCAN, with Löwdin's projections of the states", "program": "our DFT code", "known_error": "In our tests on 61 crystals, our DFT code and VASP agreed within 0.05 eV on a centre and 1 point on a share nine times in ten, but another choice of orbitals often changes a share by 10 to 60% of itself, and typically moves a centre by 0.1 eV, or by 0.3 for an early metal's d and 0.7 for a metal's p."}, "notes": ["Our DFT code projects the states on free atoms' orbitals, made orthogonal by Löwdin's method, and our own script averages over energy, so counts and shares are approximate.", "A shell's centre is the mean energy of the middle 80% of its filled states, over all its element's atoms, and its marks are the means around their 10% and 90% points. Its count includes its share of the bonds, so a formally empty shell has one too.", "Energies are from the Fermi level, and states are counted down to −12 eV, or −17 for La 5d, In 5s and In 5p. A shell may have gaps between its marks, so its centre is a mean and needn't be a level. Weight in a distant band can pull a mark far out, and the centre too.", "Densities of states are of both spins, and are converged to about 5%, except beside narrow peaks and in dips. Those at the Fermi level are averaged over about 0.1 eV, so beside a steep edge they take in its tail.", "The rest of the states lies in shells that aren't named, such as most elements' outer s, or in no orbital, as between the atoms. Most metals' empty p shells aren't projected on, so their neighbours' counts and shares take in part of that weight.", "The d shell of La is wide enough to take in part of the neighbours' states, so its weight in the filled states and at the Fermi level can be too high.", "The f shell of La is empty in the free atom, so its count is mixed in from other states, and its weight in the filled states and at the Fermi level depends much on the projection.", "These states are calculated without spin–orbit coupling, which would split In 5p."], "structure": {"cell": {"a": 4.5, "b": 17.284, "c": 7.329}, "sites": [["La", "4c", 0, 0.3868, 0.25], ["Cu", "4c", 0, 0.7282, 0.25], ["In", "4a", 0, 0, 0], ["In", "4c", 0, 0.5768, 0.25], ["In", "8f", 0, 0.1869, 0.0485]], "relaxed_in": "r²SCAN", "starting_structure": "a calculated one from the Alexandria database"}, "values": {"filled_shells": {"La 5d": {"electrons_per_atom": 2.3, "centre_eV": -2.3, "lower_mark_eV": -6.2, "upper_mark_eV": -0.4}, "La 4f": {"electrons_per_atom": 0.2, "centre_eV": -1.23, "lower_mark_eV": -4.0, "upper_mark_eV": -0.1}, "Cu 3d": {"electrons_per_atom": 9.7, "centre_eV": -3.6, "lower_mark_eV": -4.2, "upper_mark_eV": -2.9}, "In 5s": {"electrons_per_atom": 1.1, "centre_eV": -5.58, "lower_mark_eV": -8.7, "upper_mark_eV": -1.7}, "In 5p": {"electrons_per_atom": 2.0, "centre_eV": -3.18, "lower_mark_eV": -7.3, "upper_mark_eV": -0.8}}, "states_at_the_fermi_level_per_eV_per_atom": 0.32, "mean_states_per_eV_per_atom_in_ranges_from_the_fermi_level": {"−1.5 to 0 eV": 0.39, "−0.3 to 0 eV": 0.37, "0 to 0.3 eV": 0.38, "0 to 1.5 eV": 0.55}, "shares_at_the_fermi_level_percent": {"In 5p": 43, "La 5d": 25, "In 5s": 17, "La 4f": 6, "Cu 3d": 4, "the rest": 5}, "states_at_the_fermi_level_per_eV_per_atom_of_its_element": {"La 5d": 0.49, "La 4f": 0.12, "Cu 3d": 0.073, "In 5s": 0.08, "In 5p": 0.21}}, "ground_state": {"method": "r²SCAN", "program": "our DFT code", "energy_above_hull_meV_per_atom": 1, "magnetic_order": "none"}, "notes_on_the_results": {"notes": ["Within 1.5 eV of the Fermi level the density of states, per eV and atom and averaged over about 0.1 eV, is highest (1.13) at the upper end of that range. Within 1.5 eV of the Fermi level it is lowest (0.32) at the Fermi level."]}, "run_times": {"this_property": ["Our DFT code, r²SCAN single point with density of states (12 atoms, 320 k-points, 2,025-point k-mesh for the density of states): 55 s on 16 vCPUs (AMD EPYC)."]}}